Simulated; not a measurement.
{"formula": "Li3Cr3GeO8", "space_group": "R-3m", "property": "Bader charges", "method": {"name": "r²SCAN+U (U = 1 eV on Cr), with Bader's analysis of the density", "program": "our DFT code", "known_error": "In our tests on over 100 crystals, our DFT code's and VASP's mean charges of an element differed by 0.01 e in the median, and by about 0.3 e at most, in perchlorates, where our DFT code's match a calculation with all the electrons."}, "notes": ["A Bader charge is not an oxidation state: in a salt it's usually smaller, and in an alloy it also counts how the atoms share the space.", "Our own script averages the atoms' charges, and gives any maximum of the density on a bond between two like atoms of a non-metal or metalloid to those atoms.", "The remaining notes are on the crystal's structure and ground state.", "In our tests on oxides, the gap in r²SCAN with a U missed measured ones by 0.5 eV on average, and was about as often too wide as too narrow.", "r²SCAN+U can choose the wrong magnetic order, or give one to a crystal that really has none."], "caution": "The crystal's structure or ground state is in some doubt; see the notes after the results.", "values": {"mean_charges_e": {"Li": 0.91, "Cr": 1.83, "Ge": 2.47, "O": -1.34}, "mean_basin_volumes_Å3": {"Li": 3.0, "Cr": 7.7, "Ge": 5.9, "O": 12.8}}, "structure": {"cell": {"a": 5.802, "c": 14.484}, "sites": [["Li", "9d", 0.5, 0, 0.5], ["Cr", "9e", 0.5, 0, 0], ["Ge", "3a", 0, 0, 0], ["O", "6c", 0, 0, 0.2587], ["O", "18h", 0.1581, 0.8419, 0.0714]], "relaxed_in": "r²SCAN+U (U = 1 eV on Cr)", "starting_structure": "a calculated one from the Alexandria database"}, "ground_state": {"method": "r²SCAN+U", "program": "our DFT code", "energy_above_hull_meV_per_atom": 22, "magnetic_order": "antiferromagnetic", "kind_of_order_is_decided_in_this_method": false}, "notes_on_the_results": {"notes": ["The remaining notes are on the crystal's structure and ground state.", "The magnetic order is undecided, since the lowest states are too close to rank with confidence.", "In rougher runs, whose k-points may differ, another magnetic order lies only 0.8 meV per Cr above the one that is given, and has a gap in r²SCAN+U that is about 0.3 eV narrower.", "A non-collinear magnetic order, of which none was calculated, is likely to be lower.", "In its magnetic order, a distortion shifts atoms by up to 0.02 Å, which is averaged out in the structure that is given."]}, "run_times": {"this_property": ["Our DFT code, r²SCAN+U single point with Bader charges (30 atoms, 150 k-points, spin-polarised): 2.1 min on 16 vCPUs (Intel Xeon)."]}}